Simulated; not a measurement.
{"formula": "La8Ag2In", "space_group": "C2/m", "property": "optical response and colour of a metal", "method": {"name": "r²SCAN", "program": "dft", "known_error": "In our tests on 21 metals, its reflectance near 633 nm missed the measured one by 4 percentage points in the median, but by 19 to 28 in copper, TiN and AuAl₂, and in an earlier test by 38 in VN."}, "notes": ["The spectrum is that of independent particles, without local fields or spin–orbit coupling. The free electrons' damping isn't calculated, but taken as 0.1 eV. The transitions between bands are smeared by 0.1 eV, and their lifetimes, which would smooth peaks and dips, are left out.", "A reflectance is a flat surface's at normal incidence, and the colour is that of its mirror reflection in daylight. They and ε are means over polarisations. The film is free-standing and has that mean ε, and the sunlight is AM1.5G. The sphere is far smaller than the wavelength, and a value for a range is a mean over photon energy.", "r²SCAN misplaces the f levels of La, so the transitions from or to them are unreliable.", "The lowest plasmon is taken as the first energy at which ε₁ rises through zero with an ε₂ under 2, or under 5 if that zero is sharp. The strongest peak of energy loss can lie far higher. Over 8 eV ε₁ often grazes zero, so the plasmon can be many eV wide, and another zero could have counted. Its energy hasn't been tested against measurement."], "values": {"unscreened_plasma_energy_of_free_electrons_eV": 2.52, "least_unscreened_plasma_energy_over_polarisations_eV": 2.17, "polarisation_of_plasmon_and_onset": "in the direction in which the crystal conducts best", "lowest_plasmon_eV": 10.26, "interband_onset_eV": null, "reflectance_percent": {"450 nm": 60, "550 nm": 67, "633 nm": 67, "650 nm": 67}, "permittivity_at_633_nm": {"ε1": -12, "ε2": 22}, "interband_ε2": {"0.5 eV": 91, "0.75 eV": 63, "1 eV": 45, "1.25 eV": 39, "1.5 eV": 32, "2 eV": 21, "3 eV": 9.0, "5 eV": 4.3}, "plasmonic_quality_−ε1/ε2_at_633_nm": 0.53, "colour_CIELAB": {"L*": 85, "a*": -2, "b*": 5, "C*": 5}, "sunlight_absorbed_by_an_opaque_piece_percent": 33, "daylight_through_a_10_nm_film_percent": 23, "width_of_hyperbolic_range_eV": 0.0, "absorption_of_a_small_sphere_in_water_um2_per_um3": {"400 to 700 nm": 19, "700 to 1350 nm": 4.1}, "mean_interband_ε2_from_800_to_2500_nm": 51}, "structure": {"cell": {"a": 17.12, "b": 5.469, "c": 8.852, "beta": 119.67}, "sites": [["La", "4i", 0.0972, 0, 0.4516], ["La", "4i", 0.1855, 0, 0.9698], ["La", "4i", 0.3552, 0, 0.7912], ["La", "4i", 0.4292, 0, 0.2746], ["Ag", "4i", 0.278, 0, 0.3848], ["In", "2a", 0, 0, 0]], "relaxed_in": "r²SCAN", "starting_structure": "a calculated one from the Alexandria database"}, "ground_state": {"method": "r²SCAN", "program": "dft", "energy_above_hull_meV_per_atom": 33, "magnetic_order": "none"}, "notes_on_the_results": {"notes": ["The free electrons' plasma energy is 2.52 eV (2.7 along b, 2.6 at 41° from a and 2.2 at 11° from c). The plasmon is given for light polarised in the direction in which the crystal conducts best. With the transitions between bands, the lowest plasmon lies at 10.26 eV, where that polarisation's ε₁ rises through zero and ε₂, with the free electrons' part, is 0.59.", "For light polarised in the direction in which the crystal conducts best, the ε₂ of the transitions between bands is already over 1 at 0.3 eV, the lowest energy that is looked at, so no onset is given. A clear window, in which it stays under 1 just above the plasmon, is looked for only where the plasmon lies under 5 eV.", "At 633 nm, depending on the polarisation, the reflectance runs from 64 to 69%, a contrast of 5 points.", "The absorption of a small sphere of it in water has no strong, clear peak between 0.5 and 5 eV, but rises to 108 μm² per μm³ by 5 eV. The sphere's plasmon needs ε₁ near −3.5 and a small ε₂."]}, "run_times": {"this_property": ["r²SCAN single point with independent-particle optics (11 atoms, 200 k-points, 100-point k-mesh for the optics, 263 bands, k·p interpolation between the k-points): 80 s on 16 vCPUs (AMD EPYC)."]}}